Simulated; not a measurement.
{"formula": "Sr3BN3", "space_group": "P4/mmm", "property": "point defect", "of": {"defect": "interstitial H"}, "method": {"name": "r²SCAN supercell at one k-point, searched from several starting structures in PBEsol, corrected for its size, and set against HSE06's band edges", "program": "VASP 6.6.1, with our DFT code for the band edges and the permittivity, and pydefect 0.10.1 for the correction", "known_error": "Hydrogen's levels were 0.07 eV from measured ones on average in eight semiconductors; formation energies were 0.5 eV off for Schottky and Frenkel pairs, nearly all in halides, and a like calculation of neutral oxygen vacancies was 0.8 eV off."}, "notes": ["Charges from +1 to −1 were calculated, in a supercell of 56 atoms whose images lie 10.8 Å apart. There, at one mean-value k-point, away from Γ, VASP relaxed twelve defect structures with PBEsol, and then, with r²SCAN, the best at each charge that the defect held. A relaxation stops, often at its first step in the second functional, once it is predicted to gain under 4 meV more in the first or 8 meV in the second, and that gain is counted. One that runs out of steps may have up to 50 meV left. The size correction (after Kumagai and Oba) uses a static permittivity of 17 to 21 by axis.", "Only its likeliest places were calculated, so a lower one may have been missed. Only the nearest neighbours are listed, so longer bonds may be left out."], "structure": {"cell": {"a": 3.825, "c": 8.395}, "sites": [["Sr", "1a", 0, 0, 0], ["Sr", "2h", 0.5, 0.5, 0.2858], ["B", "1b", 0, 0, 0.5], ["N", "1c", 0.5, 0.5, 0], ["N", "2g", 0, 0, 0.3392]], "relaxed_in": "r²SCAN", "starting_structure": "a calculated one from the Open Quantum Materials Database"}, "values": {"host_band_gap_eV": 1.33, "stable_charges": [1, 0], "transition_levels": [{"charges": "+1/0", "above_valence_band_eV": 1.31, "below_conduction_band_eV": 0.01, "kind": "shallow donor"}], "formation_energy_with_fermi_level_at_valence_band_top_eV": {"+1": -0.62, "0": 0.7, "-1": 2.2}, "formation_energy_with_fermi_level_in_mid_gap_eV": 0.05, "growth_for_these_energies": {"favours_the_defect": "most", "chemical_potentials_from_elements_at_0_K_eV": {"H": -0.79}, "in_equilibrium_with": ["solid SrNH from the Materials Project", "solid Sr₂BN₂H (structure by analogy)"]}}, "ground_state": {"method": "r²SCAN", "program": "our DFT code", "energy_above_hull_meV_per_atom": 0, "magnetic_order": "none"}, "notes_on_the_results": {"notes": ["Aligned by the mean electrostatic potential, HSE06's valence-band top lies 0.42 eV below r²SCAN's, and its conduction-band bottom 0.02 eV above r²SCAN's, whose gap is 0.89 eV with the supercell's settings. Unless it is said below, a deep level stays put while those edges move, so its depth changes by that edge's shift.", "The level (+1/0) is shallow: no deeper state of its electron was found by a search that began in PBEsol, and a hydrogen-like model with a calculated band mass of 0.33 free-electron masses binds it by roughly 0.012 eV. No negative state was found to be stable in the gap (though the crossing (+1/−1) lies only 0.08 eV inside the conduction band).", "At a charge of +1, it has 1 N at 1.03 Å.", "At a charge of −1 it or the atoms near it can rearrange, but the best such structure that was found misses being stable by 0.17 eV where it comes nearest: it has 1 B at 1.36 Å.", "From H₂ gas at 1000 K and 1 bar, whatever else that would form, H⁺ costs −0.70 eV with the Fermi level at the valence-band top.", "H₂ and N₂ are taken as no richer than at 1000 K and 1 bar, and all else is at 0 K. With the Fermi level less than 0.62 eV above the valence-band top its energy is below zero, so it would form until it had pushed the Fermi level back.", "The remaining notes are on the crystal's structure and ground state.", "At its size, the gap in r²SCAN is typically 20 to 40% too narrow, by our tests, and can be under half the real one."]}, "run_times": {"this_property": ["Our DFT code, r²SCAN single point (7 atoms, 72 k-points): 6 s on 4 vCPUs (Intel Xeon).", "Our DFT code, HSE06 single point (7 atoms, 128 k-points): 18 s on 16 vCPUs (Intel Xeon).", "Our DFT code, r²SCAN single point with band energies (7 atoms, 144 k-points, bands at 4 k-points): 8 s on 4 vCPUs (Intel Xeon).", "Our DFT code, r²SCAN DFPT Γ-point phonons, permittivity and Born charges with their ground state (7 atoms, 192 k-points, 605-point k-mesh for the density and further k-points of its own for the field's response): 23 s on 16 vCPUs (AMD EPYC).", "pydefect, finite-size charge corrections, 13 runs: 1 to 4 s each on 4 vCPUs, summing to 33 s.", "Its runs, timed or not, include those on the perfect crystal, and any on an element, but not those behind its hull of competing phases."]}}